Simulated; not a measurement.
{"formula": "AgPuF6", "space_group": "P-31c", "property": "relaxed structure and formation energy", "method": {"name": "r²SCAN", "program": "dft", "known_error": "On compounds of Pa to Cm in our tests, with or without rVV10, it missed over 50 measured formation enthalpies by 0.07 to 0.08 eV per atom and 147 volumes by 2.2% on average."}, "notes": ["The values with spin–orbit coupling rest on a further run, with no atom moved and the spins started along c. All the others leave it out. With Pa to Cm we haven't tested the coupling's effect on the formation energy against measurement, and it can differ much between functionals and between programs.", "The hull is built from a list of measured and predicted phases of these elements, in the same method. Most of those were relaxed by a learned potential and then loosely by DFT, which in a few left the potential's cell as it was.", "In our tests the cohesive energies of 22 transition metals missed by 0.4 eV per atom on average, and a compound carries its elements' errors in proportion.", "In our tests the cohesive energies of Th to Cm missed by up to 1 eV per atom.", "The density takes Pu's mass number as 244.", "The formation energy is relative to fcc Ag, distorted δ-Pu (not its usual form, antiferromagnetic in r²SCAN, unlike the real metal) and F₂ molecules.", "A partly filled 5f shell has several states in r²SCAN, and a calculation can end in one that is up to 0.1 eV per atom above the lowest, with another gap and another ranking of the magnetic orders.", "The moments on plutonium are the spins alone, without the orbital moment, which opposes the spin and is usually as large or larger. The real moments on plutonium, and their order, may be quite different, or they may vanish.", "Plutonium has no stable isotope, so this crystal is radioactive.", "r²SCAN can choose the wrong magnetic order, or give one to a crystal that really has none."], "caution": "Some of these results are doubtful; see the notes after them.", "values": {"formation_energy_eV_per_atom": -2.876, "energy_above_hull_meV_per_atom": 57, "cohesive_energy_eV_per_atom": 4.3, "band_gap_eV": 0.58, "gap_is_direct": true, "least_direct_gap_eV": 0.58, "density_g_per_cm3": 5.35, "volume_Å3_per_atom": 18.07, "magnetic_order": "ferromagnetic", "kind_of_order_is_decided_in_this_method": false, "net_moment_μB_per_formula_unit": 3.0, "formation_energy_with_spin_orbit_eV_per_atom": -2.919, "band_gap_with_spin_orbit_eV": 0.62, "dimensions_of_bonding": 3, "is_polar": false, "nearest_neighbours_Å": {"Pu–F": 2.08, "Ag–F": 2.35}, "neighbours": {"Ag": "6 F at 2.35 Å [AgF₆ octahedron, angles 83 to 105°]", "Pu": "6 F at 2.08 Å [PuF₆ octahedron]", "F": "1 Pu at 2.08 Å and 1 Ag at 2.35 Å"}, "lowest_mixture_of_other_formulas": [{"formula": "PuF4", "space_group": "C2/c", "share_of_atoms": 0.625, "formation_energy_eV_per_atom": -3.897, "structure_is_from": "the Materials Project"}, {"formula": "AgF2", "space_group": "Pbca", "share_of_atoms": 0.375, "formation_energy_eV_per_atom": -1.328, "structure_is_from": "the Materials Project"}], "energy_above_that_mixture_meV_per_atom": 57}, "structure": {"cell": {"a": 5.504, "c": 11.02}, "sites": [["Ag", "2c", "1/3", "2/3", 0.25], ["Pu", "2b", 0, 0, 0], ["F", "12i", 0.0334, 0.3203, 0.1115]], "relaxed_in": "r²SCAN", "before_relaxation": {"source": "a calculated one from the Alexandria database", "space_group": "P-31c", "cell": {"a": 5.738, "c": 10.903}, "sites": [["Ag", "2c", "1/3", "2/3", 0.25], ["Pu", "2b", 0, 0, 0], ["F", "12i", 0.0438, 0.3148, 0.1122]]}}, "notes_on_the_results": {"notes": ["DFT reaches this structure both by itself and after a learned potential has taken the relaxation's first steps. No distortion of lower symmetry was looked for, except any that an order of spins or orbitals brings, so the crystal may be unstable against one.", "The lowest orders that were compared lie within 1 meV per magnetic atom of each other, so in this method the crystal would order only below about 10 K, if at all, unless other pairs of spins couple more strongly.", "Through its 6 F, Ag shares corners with 6 Pu. Through its 6 F, Pu shares corners with 6 Ag.", "Another structure of this formula, one built by analogy with a form of AgUF₆, in space group P4_2/mcm, lies 9 meV per atom below the crystal. That structure has a formation energy of −2.885 eV per atom and 15.3 Å³ per atom, and is listed with 16 atoms in its primitive cell. On its own mesh of k-points, that structure's gap is 0.7 eV in r²SCAN (a full calculation may find another magnetic order, and a gap that differs by about 1 eV).", "The magnetic order is undecided, since the lowest states are too close to rank with confidence.", "The band gap is direct, at a point near k = (0.65, −0.33, 0.35). Both edges of the gap belong to the majority spin. The conduction bands are as low at M, to within 0.01 eV. r²SCAN puts the filled 5f levels of plutonium too high and the empty ones too low, so the real gap may be much wider than r²SCAN's, as it was by 1.5 to 2 eV in our tests of three dioxides. Here k is in the reciprocal axes of the conventional cell.", "Spin–orbit coupling changes the gap by at most a third, and on average narrows the direct gaps by under a third of the least one, so the bands are taken not to be inverted by it."]}, "run_times": {"relaxation_and_ground_state": ["The learned potential PET-OMat, first guess at the structure, which DFT may not use (16 atoms): 9 s on 4 vCPUs (AMD EPYC).", "r²SCAN single point, 7 runs (16 atoms): from 24 s (75 k-points, light settings) to 3.4 min (75 k-points, spin-polarised, light settings) on 4 vCPUs (Intel Xeon), summing to 11 min.", "r²SCAN single point, 17 runs (spin-polarised): from 33 s (16 atoms, 192 k-points) to 4.0 min (32 atoms, 48 k-points, light settings) on 16 vCPUs, summing to 27 min.", "r²SCAN relaxation, 3 runs (16 atoms, spin-polarised): from 27 s (48 k-points, 4 steps) to 5.3 min (75 k-points, 13 steps) on 16 vCPUs (Intel Xeon), summing to 8.6 min.", "r²SCAN single point with band energies, 3 runs (16 atoms, 196 k-points, spin-polarised): from 22 s (bands at 12 k-points) to 28 s (bands at 71 k-points) on 16 vCPUs (AMD EPYC), summing to 75 s.", "r²SCAN single point with band energies (16 atoms, 48 k-points, bands at 14 k-points, spin-polarised): 1.8 min on 4 vCPUs (Intel Xeon).", "r²SCAN+SOC single point with band energies, 2 runs (16 atoms, 48 k-points): 78 s (bands at 14 k-points) and 6.2 min (with a search for the band edges over many further k-points) on 16 vCPUs.", "Together these used 13 vCPU-hours."]}}